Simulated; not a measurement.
{"material": "amorphous Al₄₂Si₄₀Hf₁₈ oxide", "family": "amorphous high-κ oxides", "design": {"base": "Al", "second": "Hf", "second_percent": 18, "third": "Si", "third_percent": 40, "fourth": null, "fourth_percent": 0, "nitrogen": 0}, "nominal_atomic_percent": {"Al": 15.05, "Hf": 6.45, "O": 64.16, "Si": 14.34}, "method": "One cell of this glass, which learned potentials quenched from the melt and DFT then relaxed. One cell's values scatter about the glass's. Springs kept the hot anions from pairing. So fast a quench leaves more disorder than a real glass has, and the composition may really crystallise or unmix. VASP then calculated the cells in r²SCAN+rVV10 at one k-point, without spin. A cell counts as relaxed if no force is over 0.15 eV/Å. A learned potential proposes how the ions follow a strain or a field, and directions in which it slides are pinned. That can leave one cell's modulus a fifth too high. The moduli are Voigt's averages, an upper bound. Neighbours are counted within 1.32 times the cation's usual distance to its three nearest anions, and their means are over the cations. The mean bond length averages each kind of bond's median. The formation energy is from the elements' crystals and molecules, whose runs had their own cutoff and k-meshes, with no correction. The electrons' responses are plain r²SCAN's. The spectrum is of independent electrons on a finer mesh, with the empty bands raised by HSE06's shift. Tauc's line is fitted where α is 30,000 to 200,000 per cm, and no gap is given where it ends well below the cells' lowest transitions. The index is at 633 nm, from ε∞ in a finite field, with that spectrum's dispersion.", "check_against_measurements": {"summary": "Against measurements on dense films and bulk glasses of oxides and oxynitrides, this method's mean error, and its root-mean-square error in a change, were: density 1% low and 5% (45 cases); Young's modulus 18% low and 21% (29 cases); index 1% high and 3% (34 cases); dielectric constant κ 3% low and 37% (76 cases); Tauc gap 13% low and 23% (31 cases, and 1 with no value). Over amorphous materials of all sorts, they were 1% high and 2% for 50 bond lengths, and 1% high and 13% for 53 coordination numbers. No formation energy or thermal conductivity was compared.", "properties": {"density": {"bar": "met", "least_change_taken_as_resolved": "12%"}, "Young's modulus": {"bar": "missed, with an error in a change of 21% (23% among films), against a bar of 11% and 64% for predicting no change", "least_change_taken_as_resolved": "26%"}, "refractive index": {"bar": "missed, with an error in a change of 4.1% among films, against a bar of 3.5% and 19% for predicting no change", "least_change_taken_as_resolved": "7%"}, "dielectric constant κ": {"bar": "missed, with an error in a change of 37% (45% among films), against a bar of 15% and 90% for predicting no change", "least_change_taken_as_resolved": "57%"}, "Tauc gap": {"bar": "missed, with an error in a change of 23%, against a bar of 9% and 39% for predicting no change", "least_change_taken_as_resolved": "26%"}, "mean bond length": {"bar": "missed, with an error in a change of 2.7% among films, against a bar of 2% and 22% for predicting no change", "least_change_taken_as_resolved": "4%"}, "mean coordination number": {"bar": "missed, with an error in a change of 13% (15% among films), against a bar of 10% and 69% for predicting no change", "least_change_taken_as_resolved": "17%"}}}, "atoms_in_the_cell": {"Al": 16, "Hf": 6, "O": 64, "Si": 14}, "density_g_per_cm3": 4.092, "youngs_modulus_gpa": 120.163, "mean_coordination": 4.694, "mean_bond_length_angstrom": 1.821, "formation_energy_ev_per_atom": -3.185, "static_dielectric_constant": 8.18, "refractive_index": 1.697, "tauc_gap_ev": 6.439, "bulk_modulus_gpa": 89.088, "shear_modulus_gpa": 47.115, "electronic_dielectric_constant": 2.832, "hse06_gap_between_levels_at_gamma_ev": 5.749, "failures": [], "structure_from_the_learned_potential": {"cubic_cell_side_angstrom": 10.598, "positions_angstrom": {"Al": [[1.233, 5.82, 8.111], [9.293, 4.535, 0.345], [8.251, 5.897, 4.543], [3.359, 1.176, 8.133], [9.63, 8.251, 3.292], [8.25, 2.017, 7.783], [7.477, 0.957, 0.021], [6.468, 4.436, 6.509], [6.417, 0.026, 8.177], [0.374, 4.166, 4.47], [10.328, 7.102, 6.093], [1.023, 3.928, 1.597], [0.511, 7.225, 0.4], [6.022, 4.179, 3.816], [3.51, 9.553, 1.845], [2.941, 8.032, 6.907]], "Hf": [[8.136, 9.322, 5.998], [4.876, 9.394, 4.605], [0.709, 9.994, 0.908], [3.381, 7.539, 10.007], [5.737, 7.136, 7.603], [0.627, 9.793, 8.273]], "O": [[2.573, 9.127, 5.502], [7.365, 5.845, 7.607], [4.706, 0.13, 8.129], [3.257, 4.787, 5.655], [7.759, 0.561, 6.9], [9.966, 5.475, 4.994], [7.881, 4.211, 3.668], [5.582, 3.247, 5.395], [8.055, 3.631, 6.96], [2.962, 2.03, 9.548], [2.626, 6.924, 4.157], [5.075, 0.596, 5.495], [8.782, 4.202, 9.313], [5.686, 7.551, 9.586], [2.142, 9.334, 3.011], [10.048, 5.756, 7.623], [4.662, 0.045, 2.829], [10.043, 8.914, 6.91], [2.313, 4.473, 8.056], [0.413, 0.738, 4.914], [6.278, 5.953, 2.139], [4.397, 5.266, 3.374], [3.741, 6.921, 8.118], [3.935, 6.331, 0.919], [0.851, 0.608, 9.801], [2.448, 3.002, 1.384], [2.94, 1.918, 4.858], [6.917, 0.832, 1.643], [5.567, 2.675, 3.034], [0.013, 8.743, 9.861], [8.722, 1.743, 3.718], [1.846, 0.887, 7.114], [8.406, 6.092, 0.484], [9.891, 1.867, 8.312], [4.708, 1.731, 0.789], [0.004, 0.535, 2.333], [0.081, 3.116, 0.123], [10.34, 3.497, 2.928], [8.422, 6.955, 3.049], [1.539, 6.557, 9.658], [6.562, 5.516, 5.102], [10.312, 8.286, 1.706], [7.026, 8.252, 1.201], [7.05, 1.666, 9.027], [2.083, 8.384, 0.728], [6.719, 9.102, 4.638], [8.594, 7.355, 5.589], [9.137, 9.782, 4.063], [9.2, 0.861, 0.067], [1.778, 4.614, 3.462], [1.441, 6.955, 6.749], [0.334, 7.929, 4.463], [0.797, 3.111, 5.76], [2.586, 0.335, 1.051], [6.797, 8.871, 7.474], [5.073, 4.867, 7.509], [4.545, 9.126, 0.416], [6.841, 9.987, 9.878], [8.337, 3.334, 1.295], [0.224, 5.455, 1.022], [4.571, 8.035, 2.872], [4.636, 7.949, 6.102], [3.916, 2.6, 7.057], [2.406, 9.023, 8.349]], "Si": [[7.59, 6.792, 1.62], [8.732, 3.1, 2.814], [4.439, 2.041, 5.515], [4.746, 6.528, 2.278], [6.081, 8.771, 0.002], [5.49, 1.343, 2.149], [2.974, 5.377, 4.202], [8.669, 4.938, 7.94], [3.118, 1.833, 0.518], [9.89, 0.604, 3.742], [3.59, 4.264, 7.165], [1.889, 8.371, 4.25], [1.507, 1.666, 5.689], [10.285, 1.777, 9.883]]}}, "structure_relaxed_by_dft": {"cubic_cell_side_angstrom": 10.582, "positions_angstrom": {"Al": [[1.236, 5.809, 8.103], [9.284, 4.523, 0.347], [8.236, 5.888, 4.546], [3.354, 1.173, 8.124], [9.61, 8.241, 3.29], [8.251, 2.016, 7.761], [7.463, 0.957, 0.013], [6.457, 4.427, 6.499], [6.414, 0.022, 8.15], [0.371, 4.159, 4.468], [10.308, 7.09, 6.092], [1.026, 3.924, 1.611], [0.519, 7.213, 0.41], [6.003, 4.188, 3.805], [3.504, 9.527, 1.842], [2.938, 8.019, 6.891]], "Hf": [[8.123, 9.3, 5.991], [4.867, 9.374, 4.587], [0.722, 9.978, 0.919], [3.379, 7.54, 9.974], [5.723, 7.111, 7.581], [0.63, 9.782, 8.267]], "O": [[2.565, 9.126, 5.497], [7.355, 5.835, 7.597], [4.7, 0.126, 8.114], [3.251, 4.786, 5.655], [7.756, 0.56, 6.88], [9.951, 5.467, 4.992], [7.86, 4.217, 3.664], [5.569, 3.25, 5.386], [8.051, 3.628, 6.942], [2.961, 2.042, 9.531], [2.615, 6.924, 4.151], [5.081, 0.592, 5.473], [8.775, 4.192, 9.299], [5.672, 7.543, 9.56], [2.122, 9.332, 3.002], [10.037, 5.759, 7.617], [4.656, 0.043, 2.819], [10.029, 8.902, 6.905], [2.297, 4.449, 8.052], [0.402, 0.73, 4.915], [6.265, 5.94, 2.14], [4.386, 5.263, 3.373], [3.729, 6.892, 8.09], [3.924, 6.31, 0.9], [0.866, 0.607, 9.79], [2.453, 3.0, 1.397], [2.932, 1.903, 4.842], [6.917, 0.822, 1.64], [5.557, 2.668, 3.039], [0.022, 8.732, 9.857], [8.698, 1.748, 3.734], [1.845, 0.878, 7.108], [8.399, 6.08, 0.484], [9.896, 1.868, 8.286], [4.717, 1.733, 0.779], [10.572, 0.547, 2.325], [0.084, 3.115, 0.133], [10.321, 3.49, 2.927], [8.407, 6.945, 3.051], [1.538, 6.556, 9.645], [6.543, 5.52, 5.1], [10.308, 8.267, 1.712], [7.015, 8.238, 1.198], [7.046, 1.668, 9.003], [2.097, 8.37, 0.739], [6.709, 9.055, 4.626], [8.573, 7.34, 5.595], [9.111, 9.767, 4.052], [9.186, 0.861, 0.044], [1.773, 4.608, 3.455], [1.44, 6.945, 6.74], [0.321, 7.923, 4.465], [0.797, 3.104, 5.756], [2.59, 0.339, 1.05], [6.781, 8.855, 7.46], [5.068, 4.847, 7.511], [4.539, 9.12, 0.412], [6.841, 9.972, 9.852], [8.315, 3.329, 1.293], [0.233, 5.451, 1.028], [4.544, 8.024, 2.85], [4.623, 7.938, 6.087], [3.907, 2.586, 7.042], [2.416, 9.007, 8.349]], "Si": [[7.579, 6.779, 1.622], [8.709, 3.098, 2.816], [4.437, 2.035, 5.498], [4.726, 6.511, 2.261], [6.074, 8.76, 10.576], [5.488, 1.338, 2.147], [2.964, 5.376, 4.204], [8.659, 4.93, 7.927], [3.123, 1.838, 0.519], [9.865, 0.605, 3.739], [3.581, 4.248, 7.166], [1.873, 8.372, 4.246], [1.504, 1.656, 5.682], [10.285, 1.779, 9.862]]}}, "run_times": ["melt and quench on the learned potential PET-MAD-S 1.6 (with VASP's single points, to correct its pressure), 6 runs (98 to 103 atoms): 5,504 to 9,118 s each on 4 vCPUs (AMD EPYC, Intel Xeon).", "r²SCAN+rVV10 relaxation in VASP, 6 runs (98 to 103 atoms): 236 to 571 s each on 16 vCPUs (AMD EPYC, Intel Xeon).", "r²SCAN response to a field in VASP, 4 runs (98 to 103 atoms): 658 to 3,553 s each on 16 vCPUs (AMD EPYC, Intel Xeon).", "r²SCAN+rVV10 force constants in VASP, 4 runs (98 to 103 atoms): 402 to 688 s each on 16 vCPUs (AMD EPYC).", "r²SCAN+rVV10 elastic constants in VASP, 6 runs (98 to 103 atoms): 611 to 1,665 s each on 16 vCPUs (AMD EPYC, Intel Xeon).", "HSE06 levels in VASP, 4 runs (98 to 103 atoms): 137 to 180 s each on 16 vCPUs (AMD EPYC, Intel Xeon).", "r²SCAN optical spectrum in VASP, 4 runs (98 to 103 atoms): 366 to 542 s each on 16 vCPUs (AMD EPYC, Intel Xeon)."]}